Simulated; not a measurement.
{"formula": "PuCl4F", "space_group": "I4/m", "property": "band gap", "method": {"name": "HSE06, without phonons or spin–orbit coupling", "program": "dft", "known_error": "We have no test on such magnets, and in our tests on four magnetic dioxides of actinides HSE06 missed the measured gap by 0.3 eV on average."}, "notes": ["Whether the gap is direct is judged in the zone of the magnetic cell, which is twice as large as the crystal's primitive cell and folds its bands.", "Spin–orbit coupling, which is left out, splits a partly filled f shell, and may change this gap markedly.", "The remaining notes are on the crystal's structure and ground state.", "A partly filled 5f shell has several states in r²SCAN, and a calculation can end in one that is up to 0.1 eV per atom above the lowest, with another gap and another ranking of the magnetic orders.", "r²SCAN puts the filled 5f levels of plutonium too high and the empty ones too low, so the real gap may be much wider than r²SCAN's, as it was by 1.5 to 2 eV in our tests of three dioxides.", "r²SCAN+rVV10 can choose the wrong magnetic order, or give one to a crystal that really has none."], "caution": "The crystal's structure or ground state is in some doubt; see the notes after the results.", "values": {"band_gap_eV": 2.13, "gap_type": "indirect", "least_direct_gap_eV": 2.19, "band_gap_with_spin_orbit_eV": null}, "structure": {"cell": {"a": 8.502, "c": 4.433}, "sites": [["Pu", "2a", 0, 0, 0], ["Cl", "8h", 0.0779, 0.2788, 0], ["F", "2b", 0, 0, 0.5]], "relaxed_in": "r²SCAN+rVV10", "starting_structure": "a calculated one from the Alexandria database"}, "ground_state": {"method": "r²SCAN+rVV10", "program": "dft", "energy_above_hull_meV_per_atom": 121, "band_gap_eV": 1.11, "band_gap_with_spin_orbit_eV": 1.12, "magnetic_order": "antiferromagnetic"}, "notes_on_the_results": {"notes": ["HSE06 with spin–orbit coupling isn't set up here for magnets. The change that the coupling makes in r²SCAN+rVV10 would leave a gap of 2.15 eV, but what it does to this partly filled shell there needn't hold in HSE06.", "The remaining notes are on the crystal's structure and ground state.", "The ground state's moments on plutonium are the spins alone, without the orbital moments that spin–orbit coupling brings. The real moments on plutonium, and their order, may be quite different, or they may vanish."]}, "run_times": {"this_property": ["HSE06 single point with band energies (12 atoms, 36 k-points, bands at 8 k-points, spin-polarised): 41 min on 16 vCPUs (Intel Xeon).", "PBEsol+U single point, 2 runs (12 atoms, 12 k-points, spin-polarised): 7 to 14 s each on 4 vCPUs (Intel Xeon).", "PBEsol+U search for the lowest filling of the orbitals (12 atoms, 12 k-points, spin-polarised, light settings): 2.4 min on 4 vCPUs (Intel Xeon).", "HSE06 single point (12 atoms, 36 k-points, spin-polarised): 22 min on 16 vCPUs (Intel Xeon).", "Together these used 17 vCPU-hours."]}}